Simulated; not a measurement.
{"formula": "CoTi4(PO4)6", "space_group": "R-3", "property": "phonon spectrum", "method": {"name": "harmonic phonons by finite displacements in r²SCAN+U", "program": "The DFT code for the forces and phonopy 4.13 for the interpolation, with our own scripts for the force constants and sums", "known_error": "In our tests of r²SCAN on magnetic insulators, mostly with a U, the highest optical frequency at Γ, without any longitudinal shift, was typically 1% from the measured one and at worst 35% (17 crystals), and the entropy, which lacks the spins' part, up to 22% too low (4)."}, "notes": ["The force constants are from frozen waves at 8 distinct wavevectors, on a superlattice that is at least 16 Å across.", "Its magnetic state has less symmetry than its space group, as has any distortion that comes with it, which can split modes, and where it makes two kinds of one named point, the softer is listed.", "The LO–TO splitting is from Born charges and ε∞ found by perturbation theory with PBEsol+U, on the crystal as relaxed in PBEsol+U, with a U of 3.32 eV on Co, so the longitudinal modes and the highest frequency are less sure than the rest.", "The optical frequencies at Γ are without the shift of the longitudinal modes.", "The sums over the modes are given whether or not the crystal survives to each temperature, and leave out anharmonicity, thermal expansion and the spins' part.", "An instability between the calculated wavevectors could be missed, as could a weak one to a uniform strain.", "The Debye temperature is that of a Debye spectrum with the same mean frequency, and can lie far from the usual one, which rests on the sound waves.", "The dispersion's lines are in the reciprocal axes of the conventional cell, and run from Γ up to the wave that doubles the primitive cell. A point with * is interpolated, which is least sure for the lowest branches, and can make a real mode imaginary. At ζ = 0 the longitudinal modes have their shift for that direction. The moments make some equivalent directions unlike. Each line is only one of those, and its indices don't say which. Only the lowest and the highest modes are listed, and … stands for the rest.", "Wavevectors q are in the reciprocal axes of the conventional cell.", "The remaining notes are on the crystal's structure and ground state.", "In our tests on oxides, the gap in r²SCAN with a U missed measured ones by 0.5 eV on average, and was about as often too wide as too narrow.", "r²SCAN+U can choose the wrong magnetic order, or give one to a crystal that really has none."], "caution": "Some of these results are doubtful; see the notes after them.", "structure": {"cell": {"a": 8.581, "c": 20.625}, "sites": [["Co", "3a", 0, 0, 0], ["Ti", "6c", 0, 0, 0.1459], ["Ti", "6c", 0, 0, 0.3683], ["P", "18f", 0.0076, 0.292, 0.7462], ["O", "18f", 0.0117, 0.1922, 0.8079], ["O", "18f", 0.0102, 0.1914, 0.6866], ["O", "18f", 0.0219, 0.1965, 0.4187], ["O", "18f", 0.0277, 0.8434, 0.9233]], "relaxed_in": "r²SCAN+U (U = 2.3 eV on Co and 1.4 eV on Ti)", "starting_structure": "a calculated one from the Materials Project"}, "values": {"has_imaginary_modes": false, "highest_frequency_cm-1": 1290, "optical_frequencies_at_gamma_cm-1": [88, 88, 91, 101, 102, 123, 136, 144, 146, 148, 152, 158, 180, 181, 185, 190, 191, 195, 205, 212, 212, 218, 223, 224, 248, 255, 262, 263, 263, 263, 268, 273, 286, 286, 290, 293, 314, 324, 325, 347, 349, 352, 358, 359, 364, 368, 368, 369, 374, 377, 431, 432, 437, 439, 440, 443, 447, 448, 452, 476, 532, 535, 536, 537, 555, 558, 576, 588, 588, 595, 596, 601, 630, 647, 649, 666, 667, 689, 937, 940, 942, 942, 967, 967, 968, 969, 995, 1004, 1047, 1047, 1051, 1052, 1068, 1074, 1080, 1091, 1092, 1093, 1093, 1151, 1219, 1266], "highest_longitudinal_frequency_at_gamma_cm-1": 1285, "frequencies_at_zone_boundary_cm-1": {"q = (1/2, 0, 1/2)": [57, 66, 86, 87, 94, 108, 110, 114, 117, 118, 126, 136, 143, 150, 166, 173, 180, 182, 187, 203, 205, 209, 210, 214, 219, 225, 226, 239, 241, 246, 258, 267, 271, 280, 282, 285, 292, 298, 299, 300, 319, 333, 340, 346, 347, 357, 360, 364, 365, 369, 378, 400, 406, 426, 432, 436, 440, 445, 446, 454, 457, 464, 466, 540, 540, 547, 549, 558, 560, 582, 583, 592, 595, 601, 601, 646, 646, 655, 660, 670, 677, 935, 938, 956, 956, 958, 970, 980, 984, 1001, 1002, 1048, 1049, 1060, 1061, 1067, 1073, 1082, 1083, 1097, 1098, 1150, 1195, 1253, 1253], "q = (0, 1/2, 1)": [74, 79, 89, 91, 94, 100, 108, 117, 117, 119, 123, 130, 137, 141, 148, 159, 160, 168, 180, 186, 200, 207, 211, 218, 223, 233, 237, 247, 252, 254, 266, 272, 274, 280, 283, 285, 298, 301, 303, 309, 321, 335, 337, 344, 348, 353, 362, 365, 366, 369, 383, 388, 400, 412, 424, 429, 437, 442, 447, 447, 450, 472, 478, 532, 540, 546, 552, 555, 558, 584, 588, 588, 595, 596, 604, 640, 651, 657, 660, 674, 676, 935, 942, 953, 954, 960, 961, 982, 986, 1000, 1002, 1047, 1051, 1056, 1058, 1070, 1077, 1088, 1088, 1093, 1093, 1140, 1192, 1236, 1274], "q = (0, 0, 3/2)": [75, 81, 82, 84, 97, 102, 108, 113, 116, 117, 127, 134, 141, 145, 168, 170, 177, 187, 190, 195, 197, 216, 223, 226, 228, 237, 238, 242, 243, 246, 258, 259, 260, 268, 273, 278, 278, 299, 302, 310, 325, 326, 332, 337, 339, 358, 358, 360, 362, 392, 394, 400, 400, 410, 426, 440, 440, 442, 442, 443, 444, 466, 500, 539, 542, 548, 549, 558, 566, 585, 592, 595, 596, 602, 602, 645, 649, 658, 658, 672, 677, 934, 939, 941, 943, 962, 964, 972, 974, 987, 1047, 1047, 1049, 1051, 1052, 1069, 1071, 1089, 1090, 1095, 1096, 1146, 1185, 1214, 1290]}, "dispersion_cm-1": {"(ζ, 0, 0)": {"ζ = 0": [0, 0, 0, 88, 88, 91, 101, 102, 123, 137, 144, 146, 148, 152, 158, 180, 181, "…", 1093, 1151, 1210, 1219, 1266], "ζ = 3/4*": [73, 83, 85, 89, 89, 99, 109, 111, 117, 120, 127, 136, 143, 149, 163, "…", 1096, 1142, 1194, 1222, 1281], "ζ = 3/2": [74, 79, 89, 91, 94, 100, 108, 117, 117, 119, 123, 130, 137, 141, 148, 159, "…", 1093, 1140, 1192, 1236, 1274]}, "(ζ, ζ, 0)": {"ζ = 0": [0, 0, 0, 88, 88, 91, 101, 102, 124, 137, 144, 146, 148, 152, 158, 180, 181, "…", 1093, 1151, 1210, 1219, 1266], "ζ = 1/3*": [65, 73, 74, 79, 89, 102, 104, 109, 112, 128, 136, 141, 142, 146, 153, "…", 1098, 1149, 1192, 1244, 1264], "ζ = 1/2": [79, 80, 88, 92, 95, 101, 107, 111, 117, 119, 123, 129, 140, 141, 148, "…", 1092, 1140, 1192, 1236, 1274]}, "(0, 0, ζ)": {"ζ = 0": [0, 0, 0, 88, 88, 91, 101, 102, 123, 136, 144, 146, 148, 152, 158, 180, 181, "…", 1093, 1103, 1194, 1219, 1285], "ζ = 3/4*": [45, 47, 74, 90, 91, 93, 104, 106, 117, 125, 132, 147, 148, 150, 160, "…", 1096, 1120, 1200, 1212, 1288], "ζ = 3/2": [75, 81, 82, 84, 97, 102, 108, 113, 116, 117, 127, 134, 141, 145, 168, "…", 1096, 1146, 1185, 1214, 1290]}}, "density_of_states": {"bin_width_cm-1": 100, "percent_of_modes": [5, 14, 17, 13, 10, 10, 7, 0, 0, 8, 11, 2, 2]}, "mean_frequency_cm-1": 503, "mean_frequency_by_element_cm-1": {"Co": 165, "Ti": 335, "P": 644, "O": 510}, "debye_temperature_of_the_mean_frequency_K": 965, "widest_gap_cm-1": 244, "branch_groups": [{"branches": 63, "range_cm-1": [0, 500], "kinetic_energy_percent": {"O": 70, "Ti": 16}}, {"branches": 6, "range_cm-1": [528, 566], "kinetic_energy_percent": {"O": 61, "P": 34}}, {"branches": 6, "range_cm-1": [576, 606], "kinetic_energy_percent": {"O": 54, "P": 32, "Ti": 14}}, {"branches": 6, "range_cm-1": [630, 689], "kinetic_energy_percent": {"O": 62, "P": 29}}, {"branches": 21, "range_cm-1": [933, 1152], "kinetic_energy_percent": {"O": 72, "P": 27}}, {"branches": 3, "range_cm-1": [1185, 1290], "kinetic_energy_percent": {"O": 67, "P": 32}}], "zero_point_energy_meV_per_atom": 93.6, "vibrational_free_energy_meV_per_atom": {"50 K": 93, "100 K": 92, "200 K": 85, "298 K": 73, "600 K": 2, "1000 K": -142}, "vibrational_entropy_J_per_K_mol_atoms": {"50 K": 0.9, "100 K": 3.5, "200 K": 9.8, "298 K": 15.4, "600 K": 28.6, "1000 K": 40.2}, "isochoric_heat_capacity_J_per_K_mol_atoms": {"50 K": 2.1, "100 K": 6.0, "200 K": 12.2, "298 K": 16.0, "600 K": 21.4, "1000 K": 23.5}, "isochoric_specific_heat_at_298_K_J_per_g_K": 0.683, "mean_on_site_force_constant_N_per_m": {"Co": 120, "Ti": 406, "P": 984, "O": 355}, "rms_displacement_along_one_axis_at_298_K_Å": {"Co": 0.088, "Ti": 0.067, "P": 0.068, "O": 0.099}, "rms_displacement_along_one_axis_at_0_K_Å": {"Co": 0.046, "Ti": 0.039, "P": 0.039, "O": 0.06}, "rms_displacement_by_axis_at_298_K_Å": {"Co": {"c": 0.069, "perpendicular to c": 0.096}, "Ti": {"c": 0.067, "perpendicular to c": 0.068}, "P": {"c": 0.075, "perpendicular to c": 0.064}, "O": {"c": 0.099, "perpendicular to c": 0.099}}}, "ground_state": {"method": "r²SCAN+U", "program": "dft", "energy_above_hull_meV_per_atom": 0, "magnetic_order": "ferromagnetic", "kind_of_order_is_decided_in_this_method": false}, "notes_on_the_results": {"notes": ["The zone's boundary is listed only where a wave doubles the cell. The softest mode there has 59% of its kinetic energy on O, 18% on P and 16% on Ti. O moves furthest.", "The forces are those of its calculated ferromagnetic order at 0 K.", "Its d or f orbitals are ordered, and how its modes split depends on which of their states the search found.", "The remaining notes are on the crystal's structure and ground state.", "The magnetic order is undecided, since the lowest states are too close to rank with confidence. The spins lie 8.5 Å or more apart and hardly couple, so they would be paramagnetic at all but the lowest temperatures."]}, "run_times": {"this_property": ["r²SCAN+U single point, 491 runs (spin-polarised): from 63 s (35 atoms, 4×4×4 k-mesh) to 14 min (70 atoms, 32 k-points) on 16 vCPUs, summing to 37 h.", "PBEsol+U single point, 2 runs (35 atoms, 3×3×3 k-mesh, spin-polarised): 10 to 35 s each on 16 vCPUs.", "PBEsol+U search for the lowest filling of the orbitals (35 atoms, 8 k-points, spin-polarised, light settings): 4.0 min on 4 vCPUs (Intel Xeon).", "PBEsol+U relaxation, 2 runs (35 atoms, spin-polarised): 63 s (3×3×3 k-mesh, 8 steps) and 78 s (108 k-points, 2 steps) on 16 vCPUs (Intel Xeon).", "PBEsol+U single point with band energies, 2 runs (35 atoms, 108 k-points, spin-polarised): 80 s (bands at 29 k-points) and 1.8 min (bands at 120 k-points) on 16 vCPUs (Intel Xeon).", "PBEsol+U DFPT permittivity and Born charges with their ground state (35 atoms, 60 k-points, further k-points of its own for the field's response, spin-polarised): 15 min on 16 vCPUs (Intel Xeon).", "phonopy, phonon spectrum and thermal properties from given force constants (35 atoms): 21 s on 4 vCPUs (AMD EPYC).", "phonopy, phonon density of states from given force constants (35 atoms): 8 s on 4 vCPUs (AMD EPYC).", "phonopy, phonon dispersion from given force constants (35 atoms): 2 s on 4 vCPUs (AMD EPYC).", "Together these used 602 vCPU-hours."]}}